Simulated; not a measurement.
{"formula": "La4Pt2Ag5", "space_group": "P2/m", "property": "optical response and colour of a metal", "method": {"name": "r²SCAN", "program": "dft", "known_error": "In our tests on 21 metals, its reflectance near 633 nm missed the measured one by 4 percentage points in the median, but by 19 to 28 in copper, TiN and AuAl₂, and in an earlier test by 38 in VN."}, "notes": ["The spectrum is that of independent particles, without local fields or spin–orbit coupling. The free electrons' damping isn't calculated, but taken as 0.1 eV. The transitions between bands are smeared by 0.1 eV, and their lifetimes, which would smooth peaks and dips, are left out.", "A reflectance is a flat surface's at normal incidence, and the colour is that of its mirror reflection in daylight. They and ε are means over polarisations. The film is free-standing and has that mean ε, and the sunlight is AM1.5G. The sphere is far smaller than the wavelength, and a value for a range is a mean over photon energy.", "r²SCAN puts the filled d bands of Ag too high, so any transitions from them begin too low, in a true metal by some tenths of an eV. r²SCAN misplaces the f levels of La, so the transitions from or to them are unreliable.", "The lowest plasmon is taken as the first energy at which ε₁ rises through zero with an ε₂ under 2, or under 5 if that zero is sharp. The strongest peak of energy loss can lie far higher. Over 8 eV ε₁ often grazes zero, so the plasmon can be many eV wide, and another zero could have counted. Its energy hasn't been tested against measurement."], "structure": {"cell": {"a": 7.496, "b": 3.953, "c": 9.353, "beta": 94.88}, "sites": [["La", "2m", 0.2627, 0, 0.5648], ["La", "2m", 0.3069, 0, 0.1389], ["Pt", "2n", 0.4278, 0.5, 0.3526], ["Ag", "1b", 0, 0.5, 0], ["Ag", "2n", 0.0395, 0.5, 0.3126], ["Ag", "2n", 0.3154, 0.5, 0.8559]], "relaxed_in": "r²SCAN", "starting_structure": "a guess, made by putting other elements into a known structure and scaling its cell"}, "values": {"unscreened_plasma_energy_of_free_electrons_eV": 3.1, "least_unscreened_plasma_energy_over_polarisations_eV": 2.76, "polarisation_of_plasmon_and_onset": "in the direction in which the crystal conducts best", "lowest_plasmon_eV": 10.65, "interband_onset_eV": null, "reflectance_percent": {"450 nm": 41, "550 nm": 47, "633 nm": 56, "650 nm": 57}, "permittivity_at_633_nm": {"ε1": -5.4, "ε2": 12}, "interband_ε2": {"0.5 eV": 83, "0.75 eV": 45, "1 eV": 36, "1.25 eV": 23, "1.5 eV": 18, "2 eV": 11, "3 eV": 8.5, "5 eV": 6.7}, "plasmonic_quality_−ε1/ε2_at_633_nm": 0.46, "colour_CIELAB": {"L*": 75, "a*": 3, "b*": 8, "C*": 9}, "sunlight_absorbed_by_an_opaque_piece_percent": 42, "daylight_through_a_10_nm_film_percent": 40, "width_of_hyperbolic_range_eV": 0.0, "absorption_of_a_small_sphere_in_water_um2_per_um3": {"400 to 700 nm": 25, "700 to 1350 nm": 6.4}, "mean_interband_ε2_from_800_to_2500_nm": 37}, "ground_state": {"method": "r²SCAN", "program": "dft", "energy_above_hull_meV_per_atom": 73, "magnetic_order": "none"}, "notes_on_the_results": {"notes": ["The free electrons' plasma energy is 3.10 eV (3.3 at 17° from c, 3.2 along b and 2.8 at 22° from a). The plasmon is given for light polarised in the direction in which the crystal conducts best. That polarisation's ε₁ first rises through zero at 3.79 eV, but with an ε₂ of 6.8 that is too damped to count as a plasmon. The lowest zero that is sharp, or has little loss, is the plasmon at 10.65 eV.", "For light polarised in the direction in which the crystal conducts best, the ε₂ of the transitions between bands is already over 1 at 0.3 eV, the lowest energy that is looked at, so no onset is given. A clear window, in which it stays under 1 just above the plasmon, is looked for only where the plasmon lies under 5 eV.", "At 633 nm, by axis, ε is −7.5 + 14i nearly perpendicular to the ab plane, −5.4 + 12i at 6° from a and −3.1 + 9.5i along b. Depending on the polarisation, the reflectance runs from 50 to 60%, a contrast of 11 points by the unrounded values.", "The absorption of a small sphere of it in water has no strong, clear peak between 0.5 and 5 eV, but rises to 66 μm² per μm³ by 5 eV. The sphere's plasmon needs ε₁ near −3.5 and a small ε₂.", "From 2.18 eV to 4.09 eV, ε₁ is negative for one polarisation and positive for another, and that is the widest of several such stretches. But to count as hyperbolic it has to be larger in size than ε₂ in both, and no such range is 0.05 eV wide. Within that stretch it comes nearest at 2.73 eV, where ε is −2.3 + 8.7i at 17° from a and 2.2 + 8.4i along b."]}, "run_times": {"this_property": ["r²SCAN single point with independent-particle optics (11 atoms, 240 k-points, 120-point k-mesh for the optics, 225 bands, k·p interpolation between the k-points): 43 s on 16 vCPUs (AMD EPYC)."]}}